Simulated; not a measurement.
{"formula": "Sr6Sn2NSe", "space_group": "Fm-3m", "property": "plasma frequency and Fermi velocity", "method": {"name": "r²SCAN+rVV10", "program": "The DFT code and BoltzTraP2 26.3.1", "known_error": "In our tests on 28 metals, its plasma frequencies missed the measured ones by 13% in the median and were mostly too high, most of all in the magnets Fe and FeSn, at 1.7 and 2.6 times the measured."}, "notes": ["BoltzTraP2 interpolated the bands from 72 irreducible k-points. The sums over the Fermi surface are at 300 K, without spin–orbit coupling. The plasma frequency is Drude's, unscreened. All electrons are taken to have one mean free path λ, which isn't calculated. Correlations that make electrons heavier are left out."], "values": {"plasma_frequency_eV": 2.19, "rms_fermi_velocity_1e5_m_per_s": 3.06, "resistivity_times_mean_free_path_1e-16_ohm_m2": 37.4}, "structure": {"cell": {"a": 10.941}, "sites": [["Sr", "24e", 0.2328, 0, 0], ["Sn", "8c", 0.25, 0.25, 0.25], ["N", "4a", 0, 0, 0], ["Se", "4b", 0.5, 0.5, 0.5]], "relaxed_in": "r²SCAN+rVV10", "starting_structure": "a calculated one from the Alexandria database"}, "ground_state": {"method": "r²SCAN+rVV10", "program": "dft", "energy_above_hull_meV_per_atom": 91, "magnetic_order": "none"}, "notes_on_the_results": {"notes": ["On their own k-mesh, these sums have 0.64 states per eV and atom at the Fermi level."]}, "run_times": {"this_property": ["r²SCAN+rVV10 single point with band energies, 2 runs (10 atoms, 5×5×5 k-mesh): 14 s (bands at 16 k-points) and 17 s (bands at 35 k-points) on 4 vCPUs (Intel Xeon).", "r²SCAN+rVV10 single point with band energies, 3 runs (10 atoms, 5×5×5 k-mesh): from 9 s (bands at 72 k-points) to 28 s (bands at 320 k-points) on 16 vCPUs (Intel Xeon), summing to 60 s.", "BoltzTraP2, band interpolation and Boltzmann transport, 3 runs (10 atoms, 3 bands): from 3 s (16 irreducible k-points) to 3 s (72 irreducible k-points) on 4 vCPUs (AMD EPYC), summing to 9 s.", "Together these used 19 vCPU-minutes."]}}